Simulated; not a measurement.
{"formula": "ScInSe2", "space_group": "R3m", "property": "point defect", "of": {"defect": "Pr on In's site"}, "method": {"name": "HSE06 supercell at one k-point, with the atoms held where r²SCAN+rVV10 left them after a search in PBEsol, and corrected for its size, with the 4f electrons of Pr held in the core, as many as Pr³⁺ has", "program": "VASP 6.6.1, with our DFT code for the band gap and the permittivities, our DFT code for the step to the valence-band top, and pydefect 0.10.1 for the correction", "known_error": "This sort of defect wasn't checked systematically, but donors' levels deeper than 0.1 eV were 0.3 eV from measured ones on average, and anion vacancies' 0.5 eV; any level at which the 4f shell of Pr gains or loses an electron is missing, and so is any charge that needs one; those tests had no host whose gap r²SCAN closes. Any check of this hybrid's levels against measurement, here or in the notes, used r²SCAN's step from the supercell's highest filled level to the valence-band top. None was repeated with the hybrid's own step, which is used here. That step is calculated in our DFT code, and is taken to be the same in VASP."}, "notes": ["Only the nearest neighbours are listed, so longer bonds may be left out."], "caution": "The crystal's structure or ground state is in some doubt; see the notes after the results.", "values": {"host_band_gap_eV": 0.4, "stable_charges": [2, 0], "further_charges_may_be_stable": true, "transition_levels": [{"charges": "+2/0", "above_valence_band_eV": 0.11, "below_conduction_band_eV": 0.29}]}, "structure": {"cell": {"a": 3.869, "c": 23.192}, "sites": [["Sc", "3a", 0, 0, 0], ["In", "3a", 0, 0, 0.168], ["Se", "3a", 0, 0, 0.3999], ["Se", "3a", 0, 0, 0.6007]], "relaxed_in": "r²SCAN+rVV10", "starting_structure": "a calculated one from the Alexandria database"}, "ground_state": {"method": "r²SCAN+rVV10", "program": "our DFT code", "energy_above_hull_meV_per_atom": 46, "magnetic_order": "none"}, "notes_on_the_results": {"notes": ["Charges from +2 to 0 were calculated, in a supercell of 48 atoms whose images lie 11.2 Å apart. There, at one mean-value k-point, away from Γ, VASP relaxed eleven defect structures with PBEsol, and then, with r²SCAN+rVV10, the best at each charge that the defect held. A relaxation stops, often at its first step in the second functional, once it is predicted to gain under 4 meV more in the first or 8 meV in the second, and that gain is counted. One that runs out of steps may have up to 50 meV left. The size correction (after Kumagai and Oba) uses a static permittivity of 31 to 83 by axis. That permittivity may not be converged.", "VASP then ran HSE06 on two of the defect's structures and on the perfect cell, with the atoms held. Those are the states that were stable in r²SCAN or might become so, and the hybrid hasn't tested any other charge. The valence-band top is the perfect cell's highest level, moved by HSE06's own step from its k-point to the true top, and the gap of 0.4 eV is HSE06's by our DFT code. The step from the perfect cell's highest filled level to the valence-band top is 0.84 eV, by two HSE06 runs in our DFT code on r²SCAN+rVV10's structures: the perfect supercell at its one k-point, and the crystal's own cell on a k-mesh. Having only one k-point shifts that level, usually downwards through the exact exchange, and counting the step from it cancels that error.", "As the Fermi level rises through the gap, the defect's charge goes from +2 to 0. (+2/0) lies 0.11 eV above the valence-band top and 0.29 eV below the conduction-band bottom. It takes more than one electron at once, and there the charge +1 lies at most 0.11 eV higher (which is what a free hole adds to the charge of 0), so the size of any negative U isn't known. No negative state was found to be stable in the gap.", "Counting from the valence-band top, the study from r²SCAN+rVV10's energies, in the same gap, has (+2/0) at 0.02 eV.", "At a charge of +2, it has 6 Se at 3.01 to 3.12 Å, 1 Sc at 3.84 Å and 3 In at 4.01 to 4.07 Å, where In had 6 Se at 3.21 to 3.24 Å, 6 In at 3.87 Å and 1 Sc at 3.90 Å (of which 3 In are now 4.08 to 4.15 Å away). At a charge of 0, it has 6 Se at 3.02 to 3.16 Å, 3 In at 3.53 to 3.90 Å and 1 Sc at 3.83 Å, where In had 6 Se at 3.21 to 3.24 Å, 6 In at 3.87 Å and 1 Sc at 3.90 Å (of which 3 In are now 4.15 to 4.59 Å away).", "The 4f electrons of Pr are held in the core, so any band edge, level or trapping that they would bring is left out. No run was made at a negative charge, since the search stops where PBEsol shows no level of the defect's own for more electrons, so such a state isn't ruled out. That near the valence-band top, and at so high a charge, (+2/0) may not lie in the gap at all, given the error of the correction for the cell's size.", "The remaining notes are on the crystal's structure and ground state.", "Another structure of this formula, one built by analogy with a form of TlScSe₂, in space group R-3m, lies 10 meV per atom below the crystal.", "In r²SCAN+rVV10, a gap as narrow as this crystal's is often half the real one, or less."]}, "run_times": {"this_property": ["Our DFT code, r²SCAN single point, 3 runs (4 atoms): from 7 s (100 k-points) to 36 s (2,646 k-points) on 4 vCPUs (AMD EPYC), summing to 52 s.", "Our DFT code, r²SCAN single point with band energies, 3 runs (4 atoms, 256 k-points): from 11 s (bands at 19 k-points) to 20 s (bands at 151 k-points) on 4 vCPUs (AMD EPYC), summing to 43 s.", "Our DFT code, HSE06 single point with band energies (4 atoms, 196 k-points, bands at 2 k-points): 53 s on 16 vCPUs (AMD EPYC).", "Our DFT code, r²SCAN single point with band energies (4 atoms, 256 k-points, bands at 4 k-points): 7 s on 4 vCPUs (AMD EPYC).", "Our DFT code, r²SCAN DFPT Γ-point phonons, permittivity and Born charges with their ground state (4 atoms, 256 k-points, 500-point k-mesh for the density and further k-points of its own for the field's response): 35 s on 16 vCPUs (AMD EPYC).", "Our DFT code, r²SCAN DFPT Γ-point phonons with their ground state (4 atoms, 1,323 k-points): 27 s on 16 vCPUs (AMD EPYC).", "pydefect, finite-size charge corrections, 8 runs: 2 to 3 s each on 4 vCPUs, summing to 18 s.", "Our DFT code, HSE06 single point of the perfect supercell for the step to the valence-band top (48 atoms, 1 k-point): 28 s on 16 vCPUs (Intel Xeon).", "Our DFT code, HSE06 single point with band edges for the step to the valence-band top (4 atoms, 256 k-points): 21 s on 16 vCPUs (Intel Xeon).", "Its runs, timed or not, include those on the perfect crystal, and the semilocal search for the defect's structures."]}}